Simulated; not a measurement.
{"title": "On HfF₄(100), B(CH₃)₃ hands one CH₃ to one Hf atom, and leaves with one of the surface's halogen atoms", "sort": "barrier of a ligand exchange", "process": "A model of a step in thermal atomic layer etching. Materials and reagents are varied systematically, so this pair needn't be a known or workable etch.", "equation": "F* + B(CH₃)₃ → CH₃* + BF(CH₃)₂", "notation": "A star marks what is bound to the surface. Each gas is the one written molecule, though some would condense or form dimers, as those of Al and Ga do strongly.", "surface": "HfF₄(100). The reacting atom is one of the top Hf atoms, chosen for its low coordination. It starts with 6 F as neighbours, of which 1 F is terminal. Only paths that hand the ligand to that atom were searched.", "series": [{"series": "On fluorides and fluorinated surfaces, B(CH₃)₃ hands one CH₃ to a metal atom, and leaves with one of the surface's halogen atoms", "what_changes": "the surface", "here": "HfF₄(100)"}, {"series": "On surfaces of HfF₄, B(CH₃)₃ hands one CH₃ to a metal atom, and leaves with one of the surface's halogen atoms", "what_changes": "the face or the site", "here": "HfF₄(100)"}, {"series": "On HfF₄(100), a reagent hands one CH₃ to one Hf atom, and leaves with one of the surface's halogen atoms", "what_changes": "the reagent", "here": "B(CH₃)₃"}, {"series": "On HfF₄(100), M(CH₃)₃ hands one CH₃ to one Hf atom, and leaves with one of the surface's halogen atoms", "what_changes": "the central atom M", "here": "B"}, {"series": "On HfF₄(100), BL₃ hands one L to one Hf atom, and leaves with one of the surface's halogen atoms", "what_changes": "the ligand L", "here": "CH₃"}], "method": {"slab": "The slab was cut from the crystal, at r²SCAN+rVV10's lattice, as a stoichiometric and nonpolar one whose ending the learned potential PET-MAD chose. Both its sides were relaxed in r²SCAN+rVV10 before its lowest atoms were held. For this record DFT relaxed all but the 54 held atoms of the slab's 160 (Hf₃₂F₁₂₈), in a periodic cell of 12.51 by 12.51 Å at 104° (1.52 nm²) that is 30 Å high.", "dft": "Plane-wave PAW DFT, with a cutoff of 570 eV (around which the plane waves fade out), the Γ point alone, Gaussian smearing of 0.02 eV and a dipole correction. Each gas is one molecule in a box, at the same cutoff. Structures were converged on r²SCAN+rVV10's own forces, to 0.03 eV/Å unless a doubt says otherwise, by our optimiser, in which a learned potential only chooses the next point. Each energy is then a single point with a search for lower electronic states, magnetic ones included. The values in HSE06-D3(BJ), rev-vdW-DF2, RPBE and ωB97M-V are such single points on r²SCAN+rVV10's structures, and not those methods' own minima or saddles. RPBE has no dispersion term, so can put a state that dispersion binds, as it does a large adsorbed molecule, far too high.", "search": "Paths were searched with the potential PET-MAD (PET-MAD-S 1.6, learned from r²SCAN without spin), with D3(BJ) added. From 45 choices of reacting atoms it relaxed 221 poses with the bonds half made, tried to climb from 38 of them to saddles, and drove the bonds from 20 other starts, and found 45 paths, repeats included. The choices were of these sorts: B goes to a terminal F of the same Hf atom; B goes to a terminal F that isn't bonded to that Hf atom; B goes to a bridging F of the same Hf atom; B goes to a bridging F that isn't bonded to that Hf atom. 3 of the lowest paths were then tried in DFT. The record gives one that runs downhill from the gas if there is one, and otherwise the lowest, preferring those without side reactions. Each saddle has a negative curvature in DFT, and was followed down on both sides. A lower path, or another reaction altogether, may exist. Any barrier between the gas and the path's start wasn't searched for in DFT. Where a path's products lie above its saddle, it was ranked mostly by their energy in the potential. The potential also searched for deeper bound states, from about 30 starts in which the ligand had already passed. In r²SCAN+rVV10, none had a rise to the products over 0.1 eV above the path's largest.", "zero_point_terms": "They are harmonic, from the vibrations of 20 atoms at and around the reacting bonds, with all the others held.", "warnings": "The optimiser's points go through the program's interface for dynamics, which can warn of a trajectory's energy whenever the search jumps to an unrelated structure. A real change of electronic state at a given structure shows against its single point, and is then listed as a doubt."}, "known_errors": ["This sort missed our check against the temperatures at which chlorosilanes begin to exchange Cl for F on fluoride powders, which tests only an order. Over 14 cases, the path's highest point over the free reagent in r²SCAN+rVV10 put 16 of 22 like pairs (73%) in the measured order, where the mark was 75% and chance gives 50%. No other reagent or sort of surface was tested. Si(CH₃)₄, which doesn't react, lay above SiCl₄ on 5 of the 5 fluorides that have both values, where the mark was 5 of 6. No single step's measured barrier was found.", "A search with twice the effort and another seed led DFT to a highest saddle or a product over 0.1 eV lower in 8 of 28 repeated cases (by up to 1.19 eV), and to another sort of outcome in 3. On bare oxides alone, it found a lower one in 4 of 7. A finer k-mesh changed 14 cases' energies by 0.003 eV on average (0.4% of their mean size), and by at most 0.01.", "Molecules and crystals passed our check of the changes between like cases, against measured or tabulated enthalpies, which include the vibrations that these energies lack. r²SCAN+rVV10's mean errors, with their shares of the enthalpies' mean size, were 0.17 eV (5%) for 19 sublimations of halides, 0.10 eV (9%) for 13 gaseous dimers and adducts, 0.31 eV (33%) for 9 gas reactions that each exchange two to four F for Cl (half of it from InF₃ alone) and 0.33 eV (35%) for 4 reactions that form gaseous acetylacetonates. In the first two groups its values mostly lie above the enthalpies. On r²SCAN+rVV10's structures the four shares were 4, 8, 50 and 52% in HSE06-D3(BJ); 11, 10, 39 and 46% in rev-vdW-DF2; 43, 42, 41 and 53% in RPBE; 4, 5, 35 and 24% in ωB97M-V.", "Energies are electronic ones, extrapolated to no smearing, with no zero-point, thermal or entropy terms and no spin–orbit coupling. They hold for this slab and coverage, and the slab's size wasn't varied for this case."], "reacting_bonds": {"site_and_mechanism": "B goes to a terminal F of the same Hf atom", "bonds_to_form": ["C166–Hf30", "B161–F148"], "bonds_to_break": ["B161–C166"], "bonds_free_to_break_or_stay": ["F148–Hf30"]}, "outcome": "One saddle was found on the path. The step's largest rise is from the path's start to the products apart.", "values": [{"quantity": "barrier", "definition": "The energy of the saddle less that of the path's start.", "eV": {"r²SCAN+rVV10": 0.43, "HSE06-D3(BJ)": 0.51, "rev-vdW-DF2": 0.52, "RPBE": 0.76, "ωB97M-V": 0.43}, "agreement": "The slab's 4 methods with dispersion span 0.09 eV, or 21% of r²SCAN+rVV10's value.", "zero_point_term_to_add_eV": {"r²SCAN+rVV10": 0.02}}, {"quantity": "saddle's energy from the gas", "definition": "The energy of the saddle less that of the reactants apart. It's negative where the saddle lies below the gas's level.", "eV": {"r²SCAN+rVV10": 0.01, "HSE06-D3(BJ)": 0.15, "rev-vdW-DF2": 0.29, "RPBE": 1.32, "ωB97M-V": 0.03}, "agreement": "The slab's 4 methods with dispersion agree on the sign, and span 0.28 eV.", "zero_point_term_to_add_eV": {"r²SCAN+rVV10": 0.07}}, {"quantity": "reverse barrier", "definition": "The energy of the saddle less that of the path's end.", "eV": {"r²SCAN+rVV10": 0.19, "HSE06-D3(BJ)": 0.21, "rev-vdW-DF2": 0.17, "RPBE": 0.19, "ωB97M-V": 0.23}, "agreement": "The slab's 4 methods with dispersion span 0.06 eV, or 32% of r²SCAN+rVV10's value.", "zero_point_term_to_add_eV": {"r²SCAN+rVV10": 0.02}}, {"quantity": "largest rise", "definition": "Each method's own largest rise from one state to a later one, between the reactants and the products, among the states that it calculated. In r²SCAN+rVV10 it's from the path's start to the products apart.", "eV": {"r²SCAN+rVV10": 1.12, "HSE06-D3(BJ)": 1.0, "rev-vdW-DF2": 0.96, "RPBE": 1.32, "ωB97M-V": 1.05}, "agreement": "The slab's 4 methods with dispersion span 0.16 eV, or 14% of r²SCAN+rVV10's value.", "zero_point_term_to_add_eV": {"r²SCAN+rVV10": -0.09}}, {"quantity": "adsorption energy", "definition": "The energy of the path's start less that of the reactants apart. It's negative where the gas binds, before it reacts. Only places near the reacting sites were searched.", "eV": {"r²SCAN+rVV10": -0.42, "HSE06-D3(BJ)": -0.36, "rev-vdW-DF2": -0.24, "RPBE": 0.56, "ωB97M-V": -0.4}, "agreement": "The slab's 4 methods with dispersion agree on the sign, and span 0.18 eV, or 43% of r²SCAN+rVV10's value. RPBE, without dispersion, has the opposite sign to r²SCAN+rVV10.", "zero_point_term_to_add_eV": {"r²SCAN+rVV10": 0.05}}, {"quantity": "reaction energy", "definition": "The energy of the products apart less that of the reactants apart. It's negative where the step releases energy. The surface after was relaxed from this path's end, and may not be in its lowest form.", "eV": {"r²SCAN+rVV10": 0.7, "HSE06-D3(BJ)": 0.64, "rev-vdW-DF2": 0.73, "RPBE": 0.81, "ωB97M-V": 0.65}, "agreement": "The slab's 4 methods with dispersion agree on the sign, and span 0.09 eV, or 13% of r²SCAN+rVV10's value. RPBE, without dispersion, has the same sign as r²SCAN+rVV10.", "zero_point_term_to_add_eV": {"r²SCAN+rVV10": -0.03}}, {"quantity": "reaction energy before anything leaves", "definition": "The energy of the path's end less that of the reactants apart.", "eV": {"r²SCAN+rVV10": -0.18, "HSE06-D3(BJ)": -0.06, "rev-vdW-DF2": 0.12, "RPBE": 1.13, "ωB97M-V": -0.2}, "agreement": "The slab's 4 methods with dispersion disagree on the sign, and span 0.32 eV, or 178% of r²SCAN+rVV10's value. RPBE, without dispersion, has the opposite sign to r²SCAN+rVV10.", "zero_point_term_to_add_eV": {"r²SCAN+rVV10": 0.04}}, {"quantity": "desorption energy of what leaves", "definition": "The energy of the products apart less that of the path's end. It includes the surface's relaxation afterwards, and no barrier to it was searched for.", "eV": {"r²SCAN+rVV10": 0.88, "HSE06-D3(BJ)": 0.7, "rev-vdW-DF2": 0.61, "RPBE": -0.32, "ωB97M-V": 0.85}, "agreement": "The slab's 4 methods with dispersion agree on the sign, and span 0.27 eV, or 31% of r²SCAN+rVV10's value. RPBE, without dispersion, has the opposite sign to r²SCAN+rVV10.", "zero_point_term_to_add_eV": {"r²SCAN+rVV10": -0.08}}], "rate_constants": {"about": "log₁₀ of rates in s⁻¹ over one saddle at one site, by harmonic transition-state theory. Each takes its method's energies, and r²SCAN+rVV10's quantum vibrations of the atoms that the zero-point terms cover, with those under 50 cm⁻¹ raised to that. The spread is that of the methods with dispersion. It isn't the whole error, since tunnelling, other paths, anharmonic motion and the other atoms' entropy are left out. None is given where a barrier is too low for the theory, or from a molecule that the method binds by under 3kT. They haven't been checked against measurements, and aren't rates of growth or etching.", "tables": [{"of": "From the gas over the saddle. It's for a free site and an ideal gas at 1 Torr, and holds while adsorbed molecules mostly desorb again. None is given where they would mostly fill the site. The products lie above this saddle, so the whole step can be far slower.", "rates": [{"celsius": 150, "log10_per_second": {"r²SCAN+rVV10": -1.8, "HSE06-D3(BJ)": -3.4, "rev-vdW-DF2": -5.1, "RPBE": -17.4, "ωB97M-V": -2.0}, "spread_in_decades": 3.3}, {"celsius": 250, "log10_per_second": {"r²SCAN+rVV10": -1.6, "HSE06-D3(BJ)": -2.9, "rev-vdW-DF2": -4.2, "RPBE": -14.2, "ωB97M-V": -1.8}, "spread_in_decades": 2.6}, {"celsius": 350, "log10_per_second": {"r²SCAN+rVV10": -1.4, "HSE06-D3(BJ)": -2.5, "rev-vdW-DF2": -3.7, "RPBE": -12.0, "ωB97M-V": -1.6}, "spread_in_decades": 2.3}]}, {"of": "From the path's start over the saddle. The molecule can desorb instead, so this doesn't rank gases by how readily they react. The products lie above this saddle, so the whole step can be far slower.", "rates": [{"celsius": 150, "log10_per_second": {"r²SCAN+rVV10": 5.7, "HSE06-D3(BJ)": 4.8, "rev-vdW-DF2": 4.6, "RPBE": null, "ωB97M-V": 5.6}, "spread_in_decades": 1.1}, {"celsius": 250, "log10_per_second": {"r²SCAN+rVV10": 6.6, "HSE06-D3(BJ)": 5.9, "rev-vdW-DF2": 5.7, "RPBE": null, "ωB97M-V": 6.6}, "spread_in_decades": 0.9}, {"celsius": 350, "log10_per_second": {"r²SCAN+rVV10": 7.3, "HSE06-D3(BJ)": 6.7, "rev-vdW-DF2": 6.5, "RPBE": null, "ωB97M-V": 7.3}, "spread_in_decades": 0.8}]}, {"of": "Backwards from the path's end over the saddle. The molecule can desorb instead, so this doesn't rank gases by how readily they react.", "rates": [{"celsius": 150, "log10_per_second": {"r²SCAN+rVV10": 9.5, "HSE06-D3(BJ)": 9.3, "rev-vdW-DF2": 9.7, "RPBE": null, "ωB97M-V": 9.0}, "spread_in_decades": 0.7}, {"celsius": 250, "log10_per_second": {"r²SCAN+rVV10": 9.9, "HSE06-D3(BJ)": 9.8, "rev-vdW-DF2": 10.1, "RPBE": null, "ωB97M-V": 9.6}, "spread_in_decades": 0.5}, {"celsius": 350, "log10_per_second": {"r²SCAN+rVV10": 10.2, "HSE06-D3(BJ)": 10.1, "rev-vdW-DF2": 10.4, "RPBE": null, "ωB97M-V": 9.9}, "spread_in_decades": 0.5}]}]}, "states": {"about": "All of these are r²SCAN+rVV10's, unless a key names another method. An atom's number is its place in the cell, and a bonded neighbour is any atom within about 1.3 times the sum of the covalent radii, which at a saddle can be a mere contact. Energies count from the surface before the step, with any arriving gas far away. An imaginary wavenumber is from DFT's curvature along a direction that the optimiser's model gave, so its size is a lower limit. Stiff vibrations are the harmonic ones above 1300 cm⁻¹, of the atoms around the reacting bonds alone. A slab's gap and edges are those of the whole thin slab at its k-points, surface states and underside included, so they aren't the material's own. Where a molecule has no bound empty level, its LUMO is a state of its box. The dipole is the whole cell's, and is positive where its positive end is on top.", "in_order": [{"state": "the surface before the step", "is": "a minimum", "lengths_Å": {"F148–Hf30": 1.87}, "bonded_neighbours_Å": {"Hf30": "F148 1.87, F128 2.01, F134 2.02, F117 2.02, F139 2.04, F109 2.11", "F148": "Hf30 1.87"}, "bader_charges_e": {"Hf30": 2.91, "F148": -0.66}, "gap_eV": {"r²SCAN+rVV10": 6.04, "HSE06-D3(BJ)": 7.61}, "band_edges_from_the_vacuum_eV": {"r²SCAN+rVV10": {"highest_filled": -10.82, "lowest_empty": -4.78}, "HSE06-D3(BJ)": {"highest_filled": -11.98, "lowest_empty": -4.38}}, "dipole_e_Å": 0.0}, {"state": "the arriving gas", "is": "a molecule of BC₃H₉", "lengths_Å": {"B161–C166": 1.57}, "bonded_neighbours_Å": {"B161": "C170 1.57, C162 1.57, C166 1.57", "C166": "H169 1.09, H167 1.09, H168 1.10, B161 1.57"}, "bader_charges_e": {"B161": 2.08, "C166": -0.67}, "homo_lumo_gap_eV": {"r²SCAN+rVV10": 6.66, "HSE06-D3(BJ)": 7.56}}, {"state": "the path's start", "is": "a minimum", "energy_eV": -0.42, "lengths_Å": {"C166–Hf30": 3.49, "B161–F148": 3.22, "B161–C166": 1.58, "F148–Hf30": 1.87}, "bonded_neighbours_Å": {"Hf30": "F148 1.87, F134 2.02, F128 2.02, F117 2.04, F139 2.04, F109 2.08", "F148": "Hf30 1.87", "B161": "C170 1.56, C162 1.56, C166 1.58", "C166": "H167 1.09, H168 1.10, H169 1.10, B161 1.58"}, "bader_charges_e": {"Hf30": 2.92, "F148": -0.67, "B161": 2.07, "C166": -0.67, "sum over the atoms from the gas": 0.05}, "gap_eV": {"r²SCAN+rVV10": 3.29, "HSE06-D3(BJ)": 4.4}, "dipole_e_Å": 0.16}, {"state": "the saddle", "is": "a saddle", "energy_eV": 0.01, "lengths_Å": {"C166–Hf30": 2.25, "B161–F148": 1.48, "B161–C166": 2.29, "F148–Hf30": 2.12}, "angles_deg": {"B161–C166–Hf30": 79, "F148–Hf30–C166": 81, "C166–B161–F148": 95, "Hf30–F148–B161": 105}, "imaginary_wavenumber_per_cm": 169, "bonded_neighbours_Å": {"Hf30": "F128 2.05, F134 2.05, F109 2.05, F117 2.05, F139 2.11, F148 2.12, C166 2.25", "F148": "B161 1.48, Hf30 2.12", "B161": "F148 1.48, C162 1.55, C170 1.55", "C166": "H168 1.09, H167 1.09, H169 1.12, Hf30 2.25"}, "bader_charges_e": {"Hf30": 2.82, "F148": -0.83, "B161": 2.12, "C166": -0.53}, "gap_eV": {"r²SCAN+rVV10": 3.86, "HSE06-D3(BJ)": 4.9}, "dipole_e_Å": 0.59}, {"state": "the path's end", "is": "a minimum", "energy_eV": -0.18, "lengths_Å": {"C166–Hf30": 2.19, "B161–F148": 1.42, "B161–C166": 3.23, "F148–Hf30": 2.24}, "bonded_neighbours_Å": {"Hf30": "F134 2.04, F128 2.05, F109 2.06, F117 2.06, F139 2.14, F148 2.24, C166 2.19", "F148": "B161 1.42, Hf30 2.24", "B161": "F148 1.42, C162 1.54, C170 1.54", "C166": "H168 1.09, H167 1.09, H169 1.10, Hf30 2.19"}, "bader_charges_e": {"Hf30": 2.78, "F148": -0.84, "B161": 2.2, "C166": -0.5}, "gap_eV": {"r²SCAN+rVV10": 3.37, "HSE06-D3(BJ)": 4.44}, "dipole_e_Å": 0.61}, {"state": "the surface after the step", "is": "a minimum", "lengths_Å": {"C166–Hf30": 2.16}, "stiff_vibrations_per_cm": [1397, 1404, 2988, 3060, 3078], "bonded_neighbours_Å": {"Hf30": "F128 2.01, F134 2.01, F139 2.04, F117 2.04, F109 2.17, C166 2.16", "C166": "H169 1.10, H167 1.10, H168 1.10, Hf30 2.16"}, "bader_charges_e": {"Hf30": 2.78, "C166": -0.58}, "gap_eV": {"r²SCAN+rVV10": 3.44, "HSE06-D3(BJ)": 4.54}, "band_edges_from_the_vacuum_eV": {"r²SCAN+rVV10": {"highest_filled": -8.0, "lowest_empty": -4.56}, "HSE06-D3(BJ)": {"highest_filled": -8.69, "lowest_empty": -4.15}}, "dipole_e_Å": 0.18}, {"state": "the leaving gas", "is": "a molecule of BC₂H₆F", "lengths_Å": {"B161–F148": 1.34}, "bonded_neighbours_Å": {"F148": "B161 1.34", "B161": "F148 1.34, C170 1.56, C162 1.56"}, "bader_charges_e": {"F148": -0.85, "B161": 2.21}, "homo_lumo_gap_eV": {"r²SCAN+rVV10": 6.97, "HSE06-D3(BJ)": 7.8}}]}, "structures": {"about": "Positions in Å of the reacting groups and the atoms that hold them, with the vacuum along +z. The minima and saddles are r²SCAN+rVV10's. The slab is periodic in its plane, so two bonded atoms may be printed a cell apart.", "the path's start": "Hf30 4.22 6.52 17.83; F109 5.41 5.96 16.22; F117 3.98 4.52 18.14; F128 5.89 7.58 18.25; F134 3.61 8.31 17.16; F139 2.77 6.08 16.47; F148 3.49 6.78 19.54; B161 6.05 5.37 20.89; C162 5.03 4.29 21.37; H163 4.02 4.66 21.16; H164 5.12 3.31 20.89; H165 5.05 4.16 22.45; C166 6.90 5.10 19.58; H167 7.55 5.92 19.26; H168 7.53 4.24 19.81; H169 6.30 4.73 18.73; C170 6.28 6.68 21.71; H171 6.34 7.57 21.09; H172 5.56 6.84 22.51; H173 7.28 6.60 22.17", "the saddle": "Hf30 4.24 6.52 17.88; F109 5.42 5.95 16.30; F117 3.89 4.50 18.06; F128 5.82 7.80 18.05; F134 3.53 8.34 17.27; F139 2.81 6.07 16.38; F148 2.44 6.71 18.97; B161 2.84 6.60 20.40; C162 2.26 5.34 21.09; H163 1.18 5.48 21.18; H164 2.40 4.41 20.54; H165 2.66 5.22 22.10; C166 5.02 6.08 19.94; H167 5.54 6.90 20.43; H168 4.75 5.32 20.67; H169 5.81 5.55 19.34; C170 3.09 7.98 21.06; H171 3.62 8.71 20.44; H172 2.12 8.42 21.29; H173 3.63 7.87 22.01", "the path's end": "Hf30 4.23 6.53 17.89; F109 5.46 5.93 16.35; F117 3.90 4.50 18.04; F128 5.85 7.77 18.05; F134 3.52 8.37 17.37; F139 2.81 6.08 16.36; F148 2.20 6.66 18.85; B161 1.63 6.84 20.14; C162 0.61 5.77 20.55; H163 -0.07 5.50 19.75; H164 1.15 4.85 20.80; H165 0.04 6.07 21.43; C166 4.80 6.18 19.98; H167 4.97 7.10 20.54; H168 4.15 5.52 20.55; H169 5.77 5.67 19.91; C170 2.12 8.06 20.94; H171 2.99 8.58 20.54; H172 1.29 8.79 20.96; H173 2.30 7.79 21.98"}, "run_times": ["search for a molecule's low forms with the learned potential OrbMol-v2, 2 runs (10 to 13 atoms): 18 to 21 s each on 8 vCPUs (AMD EPYC).", "search for the step's paths with the learned potential PET-MAD and D3(BJ) (173 atoms): 8,392 s on 16 vCPUs (Intel Xeon).", "r²SCAN+rVV10 relaxation, with the learned potential PET-MAD choosing the steps, 10 runs (160 to 173 atoms): 63 to 817 s each on 16 vCPUs (AMD EPYC, Intel Xeon).", "r²SCAN+rVV10 single point, with a search for lower electronic states, 13 runs (160 to 173 atoms): 126 to 674 s each on 16 vCPUs (AMD EPYC, Intel Xeon).", "r²SCAN+rVV10 relaxation of a molecule in the DFT code, with the learned potential PET-MAD choosing the steps, 3 runs (10 to 13 atoms): 33 to 85 s each on 8 vCPUs (AMD EPYC, Intel Xeon).", "r²SCAN+rVV10 single point of a molecule in the DFT code, with a search for lower electronic states, 5 runs (10 to 13 atoms): 27 to 61 s each on 8 vCPUs (AMD EPYC, Intel Xeon).", "r²SCAN+rVV10 search for saddles and their ends in the DFT code, with the learned potential PET-MAD choosing the steps (173 atoms): 1,845 s on 16 vCPUs (Intel Xeon).", "rev-vdW-DF2 single point of a molecule in the DFT code, with a search for lower electronic states, 4 runs (10 to 13 atoms): 19 to 44 s each on 8 vCPUs (AMD EPYC).", "RPBE single point of a molecule in the DFT code, with a search for lower electronic states, 4 runs (10 to 13 atoms): 9 to 26 s each on 8 vCPUs (AMD EPYC).", "HSE06-D3(BJ) single point of a molecule in the DFT code, with a search for lower electronic states, 4 runs (10 to 13 atoms): 22 to 54 s each on 8 vCPUs (AMD EPYC).", "ωB97M-V single point of a molecule in the DFT code, with a search for lower electronic states, 2 runs (10 to 13 atoms): 58 to 81 s each on 8 vCPUs (AMD EPYC).", "rev-vdW-DF2 single point, with a search for lower electronic states, 3 runs (160 to 163 atoms): 76 to 144 s each on 16 vCPUs (AMD EPYC, Intel Xeon).", "RPBE single point, with a search for lower electronic states, 3 runs (160 to 163 atoms): 57 to 76 s each on 16 vCPUs (AMD EPYC).", "HSE06-D3(BJ) single point, with a search for lower electronic states (160 atoms): 26 s on one H100.", "ωB97M-V single point, with a search for lower electronic states, 3 runs (160 to 163 atoms): 65 to 97 s each on one H200.", "rev-vdW-DF2 single points on 4 structures in the DFT code, with a search for lower electronic states (173 atoms): 628 s on 16 vCPUs (Intel Xeon).", "RPBE single points on 4 structures in the DFT code, with a search for lower electronic states (173 atoms): 604 s on 16 vCPUs (Intel Xeon).", "HSE06-D3(BJ) single points on 4 structures in the DFT code, with a search for lower electronic states (173 atoms): 7,196 s on 16 vCPUs (Intel Xeon).", "a run of the DFT code that needed more memory (163 atoms): 2,687 s on 16 vCPUs (Intel Xeon).", "ωB97M-V single points on 4 structures in the DFT code, with a search for lower electronic states (173 atoms): 317 s on one H100.", "r²SCAN+rVV10 force constants by finite differences in the DFT code, 5 runs (160 to 173 atoms): 487 to 6,264 s each on 16 vCPUs (AMD EPYC, Intel Xeon).", "r²SCAN+rVV10 force constants by finite differences in the DFT code, 2 runs (10 to 13 atoms): 194 to 238 s each on 8 vCPUs (AMD EPYC).", "search for bound states with the learned potential PET-MAD and D3(BJ) (173 atoms): 771 s on 16 vCPUs (AMD EPYC).", "HSE06-D3(BJ) single point, with a search for lower electronic states, 2 runs (160 to 163 atoms): 25 to 29 s each on one H200.", "search for low forms with the learned potential PET-MAD and D3(BJ) (163 atoms): 2,060 s on 16 vCPUs (AMD EPYC).", "r²SCAN+rVV10 relaxation of a molecule in the DFT code, with the learned potential OrbMol-v2 choosing the steps, 2 runs (10 to 13 atoms): 19 to 30 s each on 16 vCPUs (AMD EPYC).", "a run of the DFT code that needed more memory, 2 runs (10 to 13 atoms): 47 to 98 s each on 8 vCPUs (AMD EPYC).", "ωB97M-V single point of a molecule in the DFT code, with a search for lower electronic states, 2 runs (10 to 13 atoms): 16 to 26 s each on one H200."]}